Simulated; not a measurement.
{"formula": "Na2Ti(OH)6", "space_group": "R-3", "property": "orbital make-up of the electronic states", "method": {"name": "r²SCAN+rVV10, with Löwdin's projections of the states", "program": "our DFT code", "known_error": "In our tests on 61 crystals, our DFT code and VASP agreed within 0.05 eV on a centre and 1 point on a share nine times in ten, but another choice of orbitals often changes a share by 10 to 60% of itself, and typically moves a centre by 0.1 eV, or by 0.3 for an early metal's d and 0.7 for a metal's p."}, "notes": ["Our DFT code projects the states on free atoms' orbitals, made orthogonal by Löwdin's method, and our own script averages over energy, so counts and shares are approximate.", "A shell's centre is the mean energy of the middle 80% of its filled states, over all its element's atoms, and its marks are the means around their 10% and 90% points. Its count includes its share of the bonds, so a formally empty shell has one too.", "What a shell has below the lowest energy that is counted, as in the 2s bands of N, O and F, is left out, so its count can be short.", "Energies are from the valence-band top, and states are counted down to −12 eV. A shell may have gaps between its marks, so its centre is a mean and needn't be a level. Weight in a distant band can pull a mark far out, and the centre too.", "The shares of the highest filled and the lowest empty state are means over any states that are degenerate with them. Those within 0.3 eV can differ, since a flatter band nearby can outweigh that state.", "The rest of the states lies in shells that aren't named, such as most elements' outer s, or in no orbital, as between the atoms. Most metals' empty p shells aren't projected on, so their neighbours' counts and shares take in part of that weight.", "The remaining notes are on the crystal's structure and ground state.", "In a wide-gap oxide of Ti, V, Nb, Ta, Mo or W, the gap in r²SCAN+rVV10 is typically 0 to 15% below the measured edge of absorption, by our tests."], "values": {"filled_shells": {"Ti 3d": {"electrons_per_atom": 1.9, "centre_eV": -2.92, "lower_mark_eV": -5.4, "upper_mark_eV": -1.1}, "O 2p": {"electrons_per_atom": 5.0, "centre_eV": -2.19, "lower_mark_eV": -5.2, "upper_mark_eV": -0.3}, "H 1s": {"electrons_per_atom": 0.3, "centre_eV": -5.03, "lower_mark_eV": -5.8, "upper_mark_eV": -3.8}}, "shares_within_0.3_eV_of_the_valence_band_top_percent": {"O 2p": 97, "Ti 3d": 1, "the rest": 1}, "shares_within_0.3_eV_of_the_conduction_band_bottom_percent": {"Ti 3d": 86, "O 2p": 8, "H 1s": 3, "the rest": 3}, "shares_of_the_highest_filled_state_percent": {"O 2p": 98, "Ti 3d": 1, "the rest": 1}, "shares_of_the_lowest_empty_state_percent": {"Ti 3d": 88, "O 2p": 6, "H 1s": 2, "the rest": 4}}, "structure": {"cell": {"a": 5.744, "c": 13.805}, "sites": [["Na", "6c", 0, 0, 0.3311], ["Ti", "3a", 0, 0, 0], ["O", "18f", -0.004, 0.2812, 0.9192], ["H", "18f", 0.0495, 0.772, 0.1476]], "relaxed_in": "r²SCAN+rVV10", "starting_structure": "a calculated one from the Open Quantum Materials Database"}, "ground_state": {"method": "r²SCAN+rVV10", "program": "our DFT code", "energy_above_hull_meV_per_atom": 21, "magnetic_order": "none"}, "run_times": {"this_property": ["Our DFT code, r²SCAN+rVV10 single point with density of states (15 atoms, 6×6×6 k-mesh, 12×12×12 k-mesh for the density of states): 13 s on 16 vCPUs (Intel Xeon)."]}}